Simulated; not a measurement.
{"material": "amorphous Sn₆₆Zn₃₄ oxide", "family": "amorphous oxide semiconductors", "design": {"base": "Sn", "second": "Zn", "second_percent": 34, "third": null, "third_percent": 0, "fourth": null, "fourth_percent": 0}, "nominal_atomic_percent": {"O": 62.41, "Sn": 24.81, "Zn": 12.78}, "method": "One cell of this glass, which learned potentials quenched from the melt and DFT then relaxed. One cell's values scatter about the glass's. Springs kept the hot anions from pairing. So fast a quench leaves more disorder than a real glass has, and the composition may really crystallise or unmix. VASP then calculated the cells in r²SCAN+rVV10 at one k-point, without spin. A cell counts as relaxed if no force is over 0.15 eV/Å. A learned potential proposes how the ions follow a strain or a field, and directions in which it slides are pinned. That can leave one cell's modulus a fifth too high. The moduli are Voigt's averages, an upper bound. Neighbours are counted within 1.32 times the cation's usual distance to its three nearest anions, and their means are over the cations. The mean bond length averages each kind of bond's median. The formation energy is from the elements' crystals and molecules, whose runs had their own cutoff and k-meshes, with no correction. The electrons' responses are plain r²SCAN's. The spectrum is of independent electrons on a finer mesh, with the empty bands raised by HSE06's shift. Tauc's line is fitted where α is 30,000 to 200,000 per cm, and no gap is given where it ends well below the cells' lowest transitions. The index is at 633 nm, from ε∞ in a finite field, with that spectrum's dispersion.", "check_against_measurements": {"summary": "Against measurements on dense films and bulk glasses of oxides and oxynitrides, this method's mean error, and its root-mean-square error in a change, were: density 1% low and 5% (45 cases); Young's modulus 18% low and 21% (29 cases); index 1% high and 3% (34 cases); dielectric constant κ 3% low and 37% (76 cases); Tauc gap 13% low and 23% (31 cases, and 1 with no value). Over amorphous materials of all sorts, they were 1% high and 2% for 50 bond lengths, and 1% high and 13% for 53 coordination numbers. No formation energy or thermal conductivity was compared.", "properties": {"density": {"bar": "met", "least_change_taken_as_resolved": "12%"}, "Young's modulus": {"bar": "missed, with an error in a change of 21% (23% among films), against a bar of 11% and 64% for predicting no change", "least_change_taken_as_resolved": "26%"}, "refractive index": {"bar": "missed, with an error in a change of 4.1% among films, against a bar of 3.5% and 19% for predicting no change", "least_change_taken_as_resolved": "7%"}, "dielectric constant κ": {"bar": "missed, with an error in a change of 37% (45% among films), against a bar of 15% and 90% for predicting no change", "least_change_taken_as_resolved": "57%"}, "mean bond length": {"bar": "missed, with an error in a change of 2.7% among films, against a bar of 2% and 22% for predicting no change", "least_change_taken_as_resolved": "4%"}, "mean coordination number": {"bar": "missed, with an error in a change of 13% (15% among films), against a bar of 10% and 69% for predicting no change", "least_change_taken_as_resolved": "17%"}}}, "atoms_in_the_cell": {"O": 62, "Sn": 25, "Zn": 12}, "density_g_per_cm3": 6.289, "youngs_modulus_gpa": 130.117, "mean_coordination": 5.243, "mean_bond_length_angstrom": 2.047, "formation_energy_ev_per_atom": -1.703, "bulk_modulus_gpa": 111.83, "shear_modulus_gpa": 49.812, "failures": [], "structure_from_the_learned_potential": {"cubic_cell_side_angstrom": 10.79, "positions_angstrom": {"O": [[3.572, 1.273, 1.175], [0.246, 6.4, 9.414], [0.031, 9.308, 1.93], [0.056, 8.586, 7.513], [8.449, 6.739, 8.291], [3.741, 10.708, 9.219], [0.881, 1.551, 9.231], [1.019, 0.666, 1.06], [5.927, 1.383, 2.298], [5.451, 3.793, 0.798], [2.514, 7.073, 10.247], [6.397, 3.98, 6.335], [0.048, 10.244, 4.736], [3.453, 8.993, 1.403], [1.219, 9.366, 9.733], [0.314, 3.579, 6.894], [2.196, 0.531, 3.774], [3.521, 2.516, 9.611], [6.431, 1.164, 7.229], [8.142, 3.31, 4.345], [5.987, 5.007, 3.305], [3.314, 3.355, 3.079], [8.38, 3.066, 1.651], [8.263, 6.375, 3.57], [0.475, 4.781, 4.118], [1.157, 6.319, 7.002], [3.673, 0.107, 6.46], [3.299, 8.147, 7.529], [8.585, 8.554, 5.724], [6.419, 4.529, 9.258], [0.985, 3.612, 1.005], [1.375, 4.126, 9.227], [9.298, 4.345, 10.011], [2.671, 8.439, 4.771], [5.138, 6.632, 1.348], [0.088, 7.287, 4.711], [9.038, 0.379, 2.448], [3.759, 5.289, 8.302], [5.816, 9.305, 6.553], [1.24, 0.16, 7.181], [3.083, 6.434, 3.086], [5.421, 7.672, 9.27], [4.611, 10.29, 3.894], [6.236, 6.481, 6.2], [6.546, 9.96, 9.289], [5.008, 2.024, 4.785], [3.029, 2.811, 6.871], [6.791, 1.924, 10.241], [9.057, 8.377, 10.241], [0.06, 2.263, 3.577], [8.648, 2.455, 8.332], [10.617, 6.232, 1.232], [7.414, 0.338, 4.621], [9.271, 0.199, 10.184], [3.299, 5.238, 5.721], [5.799, 7.811, 3.718], [7.704, 5.874, 0.623], [9.381, 1.715, 5.903], [8.991, 5.21, 6.006], [7.44, 8.789, 1.651], [8.967, 10.503, 7.656], [3.212, 4.803, 0.524]], "Sn": [[10.404, 3.2, 8.77], [9.307, 6.399, 10.322], [0.276, 0.396, 2.907], [4.519, 4.311, 9.829], [7.704, 1.808, 3.001], [9.892, 7.088, 6.44], [1.361, 5.487, 0.113], [4.291, 4.978, 2.278], [6.912, 6.958, 2.2], [1.592, 7.694, 8.55], [7.448, 3.804, 0.122], [4.812, 9.334, 8.295], [7.227, 5.123, 4.845], [3.962, 8.373, 3.215], [2.023, 2.13, 0.193], [10.664, 10.366, 8.719], [5.568, 0.264, 5.592], [4.029, 1.356, 3.138], [9.056, 9.674, 1.003], [2.109, 4.56, 7.293], [9.076, 10.519, 5.643], [10.109, 3.431, 5.088], [7.638, 0.762, 8.876], [2.837, 1.211, 8.01], [2.015, 10.162, 5.46]], "Zn": [[10.226, 6.333, 3.162], [5.285, 1.477, 0.42], [6.768, 8.139, 5.332], [4.503, 3.617, 5.731], [4.236, 7.703, 0.056], [7.054, 5.467, 7.724], [7.649, 2.523, 6.529], [4.358, 6.574, 6.828], [1.705, 9.514, 0.812], [1.371, 3.564, 2.928], [1.88, 6.446, 4.729], [7.36, 8.201, 9.192]]}}, "structure_relaxed_by_dft": {"cubic_cell_side_angstrom": 10.78, "positions_angstrom": {"O": [[3.542, 1.259, 1.174], [0.249, 6.399, 9.412], [0.049, 9.288, 1.942], [0.06, 8.592, 7.509], [8.465, 6.735, 8.266], [3.751, 10.702, 9.222], [0.872, 1.56, 9.231], [0.991, 0.676, 1.054], [5.917, 1.367, 2.265], [5.447, 3.797, 0.801], [2.514, 7.081, 10.254], [6.393, 3.961, 6.329], [0.047, 10.242, 4.743], [3.465, 8.994, 1.405], [1.225, 9.372, 9.728], [0.316, 3.578, 6.877], [2.201, 0.517, 3.78], [3.529, 2.511, 9.612], [6.413, 1.157, 7.234], [8.145, 3.315, 4.305], [5.977, 4.984, 3.305], [3.308, 3.343, 3.066], [8.386, 3.037, 1.62], [8.252, 6.359, 3.576], [0.471, 4.792, 4.118], [1.149, 6.32, 7.005], [3.668, 0.115, 6.457], [3.291, 8.155, 7.522], [8.578, 8.545, 5.722], [6.41, 4.523, 9.238], [0.96, 3.625, 1.003], [1.379, 4.128, 9.221], [9.279, 4.35, 9.982], [2.664, 8.422, 4.773], [5.14, 6.616, 1.336], [0.085, 7.303, 4.718], [9.034, 0.376, 2.456], [3.748, 5.298, 8.296], [5.806, 9.29, 6.542], [1.24, 0.172, 7.184], [3.077, 6.425, 3.077], [5.426, 7.646, 9.246], [4.613, 10.273, 3.89], [6.229, 6.467, 6.189], [6.541, 9.942, 9.296], [5.008, 2.023, 4.772], [3.033, 2.815, 6.882], [6.768, 1.921, 10.222], [9.055, 8.372, 10.233], [0.079, 2.264, 3.586], [8.643, 2.443, 8.332], [10.603, 6.243, 1.24], [7.399, 0.334, 4.619], [9.261, 0.196, 10.18], [3.293, 5.23, 5.706], [5.789, 7.793, 3.711], [7.7, 5.858, 0.633], [9.37, 1.717, 5.899], [8.985, 5.192, 6.001], [7.477, 8.766, 1.693], [8.953, 10.496, 7.651], [3.201, 4.796, 0.523]], "Sn": [[10.397, 3.205, 8.751], [9.295, 6.395, 10.32], [0.284, 0.398, 2.911], [4.512, 4.314, 9.819], [7.689, 1.801, 2.983], [9.882, 7.081, 6.447], [1.358, 5.495, 0.12], [4.287, 4.966, 2.272], [6.908, 6.94, 2.201], [1.595, 7.697, 8.552], [7.437, 3.795, 0.11], [4.816, 9.322, 8.288], [7.216, 5.104, 4.842], [3.955, 8.363, 3.217], [2.005, 2.141, 0.2], [10.652, 10.362, 8.713], [5.558, 0.264, 5.587], [4.028, 1.348, 3.127], [9.069, 9.665, 1.009], [2.105, 4.564, 7.283], [9.059, 10.509, 5.636], [10.093, 3.432, 5.076], [7.626, 0.756, 8.876], [2.841, 1.213, 8.012], [2.005, 10.141, 5.47]], "Zn": [[10.213, 6.36, 3.164], [5.241, 1.454, 0.38], [6.767, 8.127, 5.321], [4.497, 3.617, 5.716], [4.249, 7.704, 0.05], [7.059, 5.457, 7.713], [7.64, 2.512, 6.532], [4.352, 6.575, 6.808], [1.717, 9.505, 0.815], [1.368, 3.582, 2.925], [1.864, 6.433, 4.72], [7.367, 8.19, 9.155]]}}, "run_times": ["melt and quench on the learned potential PET-MAD-S 1.6 (with VASP's single points, to correct its pressure), 5 runs (99 to 101 atoms): 2,195 to 4,338 s each on 16 vCPUs (AMD EPYC, Intel Xeon).", "r²SCAN+rVV10 relaxation in VASP, 6 runs (99 to 101 atoms): 665 to 1,688 s each on 16 vCPUs (AMD EPYC, Intel Xeon).", "r²SCAN response to a field in VASP, 4 runs (101 atoms): 2,229 to 3,401 s each on 16 vCPUs (AMD EPYC).", "r²SCAN+rVV10 force constants in VASP, 4 runs (101 atoms): 1,255 to 2,992 s each on 16 vCPUs (AMD EPYC, Intel Xeon).", "r²SCAN+rVV10 elastic constants in VASP, 6 runs (99 to 101 atoms): 1,789 to 4,737 s each on 16 vCPUs (AMD EPYC, Intel Xeon).", "HSE06 levels in VASP, 4 runs (101 atoms): 237 to 511 s each on 16 vCPUs (AMD EPYC, Intel Xeon).", "r²SCAN optical spectrum in VASP, 4 runs (101 atoms): 1,369 to 2,097 s each on 16 vCPUs (AMD EPYC, Intel Xeon).", "melt and quench on the learned potential PET-MAD-S 1.6 (101 atoms): 5,783 s on 16 vCPUs (AMD EPYC)."]}